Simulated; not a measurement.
{"property": "XPS core-level shifts at a defect", "host": "bixbyite Sc₂O₃", "formula": "Sc2O3", "space_group": "Ia-3", "defect": "Mg on a site of Sc", "symbol": "Mg_Sc(-1)", "charge": -1, "series": ["Core-level shifts of the host's atoms around a guest on a site of Sc in bixbyite Sc₂O₃"], "method": "Every value is calculated by DFT, and not measured, in the plane-wave PAW program VASP 6.6.1. The cell has 160 sites, on a lattice from r²SCAN in our DFT code, with one mean-value k-point, a cutoff of 410 eV and the PAW files Mg_GW, O and Sc_sv. The start is the lowest state of this charge in an earlier search of many sites, shapes and spins, in r²SCAN and HSE06. Its relaxation is in the meta-GGA r²SCAN, as a closed shell. That state's bonds, charges and core levels are used to choose at most three atoms, within 5.5 Å of the defect. On that structure, r²SCAN, the screened hybrid HSE06 and the GGA PBEsol give each one's binding energy as the difference of two total energies (ΔSCF), without and with a whole core hole. Its electron leaves the cell, the valence electrons relax, and the atoms and the other core electrons are held. The hole has no spin, and there is no spin–orbit coupling. Such an energy holds a constant of the PAW file, so only its shift is given, from a reference in the same supercell. Our own code aligns each cell with the perfect one by its far atoms' core levels, and takes out the potential of a charged defect's images, as Kumagai and Oba's point charges (Phys. Rev. B 89, 195205) in the crystal's calculated static permittivity. Bader charges are from critic2, with the smooth valence density summed in the whole density's basins, so they can differ from all-electron ones. The warm-ups start from neutral atoms' density, which in a charged cell draws a harmless warning from VASP's mixer (BRMIX).", "definitions": "A positive shift is to a higher binding energy. It's that between two peaks of one sample, with one Fermi level, in the limit of few defects. A defect that moves the Fermi level also moves all the peaks together, which isn't counted. A charged defect's own potential is counted, with no screening by free carriers or by a nearby defect of the other sign. The initial-state part is from the Kohn–Sham core level in the ground state, and the screening part is the rest, which is negative where the electrons screen the hole better than at the reference. The final state is the one that an SCF with a closed shell reached, and there are no satellites, widths or intensities. Few atoms lie beside a dilute defect, so a shift doesn't show that its peak could be seen. A small v is a vacancy.", "lab_check": "This method missed its lab check, whose mark was a mean miss of 25%. On 36 shifts of a host's atom with one or two known bonds changed, r²SCAN's mean miss was 0.63 eV, or 56% of the measured shifts' mean size (59% in HSE06 and 52% in PBEsol). Of the 34 that were measured at 0.3 eV or more, it gave 33 the right sign and 1 almost no shift, but it gave the smaller shift of Si–H in silicon the wrong sign. All are lines of O, C, Si, Ge or As, so no metal's line was checked, and none was measured at a lone defect in a bulk crystal. They are of the same bond at a surface, at an interface or in a film, where its strain, screening and charge differ. Our shift was too large in 13 of the 14 where our defect was charged (mostly O–H), and too small in 15 of the 22 where it was neutral. On 6 shifts between two forms of a guest, mostly in heavily doped or implanted samples, r²SCAN's mean miss was 2.55 eV (89%), with every sign right. Most of that miss is from two shifts in SiO₂ between forms of opposite charge, which it made about 2.5 times too large.", "known_error": "In our tests in r²SCAN, a cell about twice as large moved 35 shifts at 16 charged defects by a mean 0.02 eV (1.5% of their mean size) and at most 0.08, and 12 shifts at 6 neutral ones by a mean 0.04 eV (6%) and at most 0.15, at a deep defect in silicon. A cutoff of 600 eV with harder PAW files for the light elements moved 20 shifts by a mean 0.01 eV (0.7%). Like atoms' core levels in the perfect cells differ by up to 0.04 eV, and mostly by under 0.01, so a shift of under 0.1 eV means little. Searching 61 defects again, with three times the random moves, found a lower state at 7 of their 183 stable charges (4%).", "notes": ["Mg's own line isn't given, as this defect is the reference for Mg's other forms in this crystal."], "lines": [{"line": "O 1s", "atom": "O7", "which": "the O whose bonds the defect changes most, or one of several such, which is on or near a site of its own, 2.1 Å from the nearest part of the defect", "neighbours_in_r²SCAN": "3 Sc at 2.05 to 2.13 Å and 1 Mg at 2.13 Å", "Bader_charge_in_r²SCAN_e": -1.41, "against": "the line of O in the perfect crystal", "shift_eV": {"r²SCAN": -0.49, "HSE06": -0.54, "PBEsol": -0.47}, "agreement_between_methods": "The three methods agree on the sign. They span 0.07 eV, or 14% of their mean size.", "parts_in_r²SCAN_eV": {"initial_state": -0.56, "screening": 0.07}, "alignment_and_images_included_in_r²SCAN_eV": -0.23, "reference_sites_in_r²SCAN": [{"neighbours": "4 Sc at 2.08 to 2.16 Å", "Bader_charge_e": -1.38}]}, {"line": "Sc 2p", "atom": "Sc10", "which": "of the Sc at and around the defect, the one with the largest initial-state shift, which is on or near a site of its own, 3.2 Å from the nearest part of the defect", "neighbours_in_r²SCAN": "6 O at 2.08 to 2.17 Å", "Bader_charge_in_r²SCAN_e": 2.06, "against": "the line of Sc on the same kind of site in the perfect crystal", "shift_eV": {"r²SCAN": -0.32, "HSE06": -0.34, "PBEsol": -0.31}, "shift_from_the_mean_line_of_all_its_sites_eV": {"r²SCAN": -0.35, "HSE06": -0.37, "PBEsol": -0.33}, "agreement_between_methods": "The three methods agree on the sign. They span 0.03 eV, or 9% of their mean size.", "parts_in_r²SCAN_eV": {"initial_state": -0.32, "screening": 0.0}, "alignment_and_images_included_in_r²SCAN_eV": -0.22, "reference_sites_in_r²SCAN": [{"share": 0.25, "neighbours": "6 O at 2.12 Å", "Bader_charge_e": 2.08, "shift_from_the_mean_eV": 0.07}, {"is_this_atom's": true, "share": 0.75, "neighbours": "6 O at 2.08 to 2.16 Å", "Bader_charge_e": 2.07, "shift_from_the_mean_eV": -0.02}]}], "structure_in_r²SCAN": {"shape": "One Mg lies on a 6-fold site of Sc, with 6 O at 2.13 Å. The site of Sc that holds Mg is of kind 1 of 2, which has 6 O at 2.12 Å in the perfect crystal.", "largest_force_eV_per_Å": 0.02, "triplet_above_the_closed_shell_at_this_structure_and_k_point_eV": 4.61, "nearest_and_most_shifted_atoms": {"columns": "atom, x, y and z (Å from the defect's middle), Bader charge (e), and initial-state shift (eV; O 1s and Sc 2p) from its own site in the perfect crystal, or for one of the defect's own atoms from its reference", "rows": ["Mg1 0.000 0.000 0.000 +1.69 –", "O2 0.947 -1.398 1.296 -1.41 -0.56", "O3 -1.398 -1.296 -0.946 -1.41 -0.56", "O4 -1.296 0.947 1.398 -1.41 -0.56", "O5 -0.947 1.398 -1.296 -1.41 -0.56", "O6 1.398 1.297 0.946 -1.41 -0.56", "O7 1.296 -0.947 -1.398 -1.41 -0.56", "Sc8 2.083 0.003 2.426 +2.07 -0.32", "Sc9 -2.083 -0.003 -2.426 +2.07 -0.32", "Sc10 0.003 -2.426 -2.083 +2.06 -0.32", "Sc11 -0.003 2.426 2.083 +2.06 -0.32", "Sc12 2.427 -2.083 0.003 +2.07 -0.32", "Sc13 -2.426 2.083 -0.003 +2.07 -0.32", "Sc14 -2.793 0.011 2.442 +2.06 -0.25", "Sc15 0.010 -2.442 2.793 +2.06 -0.26", "Sc16 -2.442 -2.793 -0.010 +2.06 -0.26"]}, "primitive_cell_Å": ["4.9169 4.9169 4.9169", "4.9169 -4.9169 -4.9169", "-4.9169 4.9169 -4.9169"], "supercell_matrix": [[1, 2, 1], [-2, -1, -1], [-1, 0, 1]], "nearest_image_Å": 13.9}, "run_times": ["r²SCAN relaxation in VASP, with core levels and a triplet's single point (160 atoms): 729 s on 16 vCPUs (Intel Xeon).", "r²SCAN relaxation of the perfect cell in VASP, with core levels (160 atoms): 527 s on 16 vCPUs (AMD EPYC).", "r²SCAN single point in VASP, and its Bader charges in critic2, 2 runs (160 atoms): 210 to 238 s each on 16 vCPUs (AMD EPYC).", "r²SCAN single points without a core hole and with each, in VASP, from a semilocal warm-up, 3 runs (160 atoms): 602 to 2,432 s each on 16 vCPUs (AMD EPYC, Intel Xeon).", "HSE06 single point without a core hole, in VASP, from a semilocal warm-up, 2 runs (160 atoms): 1,832 to 2,278 s each on 16 vCPUs (Intel Xeon).", "HSE06 single point with a core hole, in VASP, from a semilocal warm-up, 5 runs (160 atoms): 1,474 to 2,953 s each on 16 vCPUs (AMD EPYC).", "PBEsol single points without a core hole and with each, in VASP, from a semilocal warm-up, 3 runs (160 atoms): 610 to 1,525 s each on 16 vCPUs (AMD EPYC).", "PBEsol single point without a core hole, in VASP, from a semilocal warm-up (160 atoms): 157 s on 16 vCPUs (AMD EPYC)."]}